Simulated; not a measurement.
{"formula": "AuAsOS", "space_group": "P2_1", "property": "dielectric response", "method": {"name": "r²SCAN perturbation theory, at 0 K", "program": "dft", "known_error": "In our tests against measurements, in r²SCAN, electronic permittivities over 5, in transition metals' compounds, were typically 16% too high (12 crystals), and static ones under 20 in those compounds were 13% off (10, mostly measured at room temperature)."}, "notes": ["The indices and the reflectance, at normal incidence, hold well below the gap and above the vibrations, and the polarisability is by Clausius and Mossotti's relation. A single permittivity is a mean over directions, and the single index and the reflectance follow from the mean electronic permittivity. The principal indices are listed lowest first, and the birefringence is their spread.", "Tensors have x along a and y in the plane of a and b, and a Born tensor is that of the atom at its site's listed position, with a row for each direction of the field. An element's sites are numbered in the structure's order.", "The listed frequencies are harmonic, at Γ and transverse, with each degenerate set given once. Stability away from Γ wasn't calculated.", "The static permittivity is for a cell that keeps its shape, so it leaves out any part from a piezoelectric strain.", "The values leave out spin–orbit coupling.", "The remaining notes are on the crystal's structure and ground state.", "In our tests on compounds of Rh, Ir, Pd, Pt or Au with oxygen or a halogen, the gap in r²SCAN was typically 30 to 50% narrower than HSE06's, which may itself be too wide.", "With spin–orbit coupling a gap in r²SCAN is usually too narrow, so it needn't be nearer the real one than the gap without."], "caution": "Some of these results are doubtful; see the notes after them.", "structure": {"cell": {"a": 6.607, "b": 4.559, "c": 12.325, "beta": 98.16}, "sites": [["Au", "2a", 0.0544, 0, 0.1866], ["Au", "2a", 0.3406, 0.2102, -0.0003], ["As", "2a", 0.0335, 0.7502, 0.5926], ["As", "2a", 0.452, 0.3899, 0.7046], ["O", "2a", 0.0804, -0.077, 0.466], ["O", "2a", 0.2971, 0.6286, 0.6151], ["S", "2a", 0.2229, 0.2003, 0.8141], ["S", "2a", 0.3598, 0.2465, 0.1874]], "relaxed_in": "r²SCAN", "starting_structure": "a calculated one from the Open Quantum Materials Database"}, "values": {"static_permittivity": 6.99, "electronic_permittivity": 5.21, "ionic_permittivity": 1.78, "refractive_index": 2.28, "principal_refractive_indices": [2.158, 2.275, 2.408], "birefringence": 0.25, "reflectance_below_the_gap": 0.153, "electronic_polarisability_Å3_per_formula_unit": 12.8, "static_permittivity_tensor": [[6.83, 0, 1.01], [0, 6.09, 0], [1.01, 0, 8.05]], "electronic_permittivity_tensor": [[5.74, 0, 0.19], [0, 4.66, 0], [0.19, 0, 5.24]], "born_charges_e": [{"site": "Au1", "mean": 0.11, "tensor": [[0.47, 0.22, 0.01], [0.38, 0.09, -0.11], [0.05, -0.05, -0.22]]}, {"site": "Au2", "mean": 0.22, "tensor": [[0.11, 0.03, 0.01], [-0.09, 0.13, -0.12], [0, -0.08, 0.43]]}, {"site": "As1", "mean": 3.59, "tensor": [[2.52, -0.05, 0.3], [0.74, 3.25, -0.48], [1.32, 0.33, 5.02]]}, {"site": "As2", "mean": 2.24, "tensor": [[2.34, 0.33, 0.93], [0.35, 1.87, -0.37], [0.9, -1.03, 2.52]]}, {"site": "O1", "mean": -2.53, "tensor": [[-0.83, 0.48, -0.24], [-0.13, -2.71, 2.08], [0.27, 1.9, -4.04]]}, {"site": "O2", "mean": -2.04, "tensor": [[-2.55, 1.21, -0.89], [0.63, -1.24, 0.43], [-2.76, 1.7, -2.33]]}, {"site": "S1", "mean": -0.75, "tensor": [[-1.04, -0.31, 0.26], [-0.27, -0.45, 0.25], [0.54, 0.15, -0.77]]}, {"site": "S2", "mean": -0.86, "tensor": [[-1.02, 0.44, -0.37], [0.1, -0.94, 0.45], [-0.31, 0.49, -0.61]]}], "infrared_active_frequencies_cm-1": [23, 27, 34, 46, 49, 50, 54, 55, 63, 64, 72, 73, 79, 102, 102, 120, 123, 151, 154, 190, 225, 225, 242, 246, 272, 277, 283, 290, 316, 319, 334, 340, 346, 360, 365, 369, 379, 424, 425, 467, 541, 614, 663, 763, 812], "permittivity_that_each_adds": [0.03, 0.02, 0.0, 0.0, 0.01, 0.02, 0.01, 0.01, 0.0, 0.14, 0.0, 0.02, 0.0, 0.03, 0.04, 0.02, 0.0, 0.0, 0.0, 0.03, 0.01, 0.01, 0.01, 0.04, 0.04, 0.01, 0.07, 0.05, 0.02, 0.01, 0.04, 0.02, 0.01, 0.08, 0.01, 0.03, 0.0, 0.01, 0.04, 0.03, 0.09, 0.19, 0.55, 0.02, 0.02], "other_optical_frequencies_cm-1": [], "highest_polar_longitudinal_frequency_cm-1": 818}, "ground_state": {"method": "r²SCAN", "program": "dft", "energy_above_hull_meV_per_atom": 65, "magnetic_order": "none"}, "notes_on_the_results": {"notes": ["The k-mesh may be coarse for the vibrations. It wasn't refined further, since a small error in their forces would change the static permittivity by under 4%.", "Of the 1.78 that the ions add to the mean permittivity, 0.55 comes from the vibration at 663 cm⁻¹ (kinetic energy 89% O and 11% As) and 0.19 from that at 614 cm⁻¹ (90% O and 10% As). The lowest vibration that adds 0.1 or more is at 64 cm⁻¹ (47% As, 38% Au and 15% O), and adds 0.14. The polar vibrations' mean frequency, weighted by what each adds and taken over inverse squares, is 170 cm⁻¹. That leaves out those under 55 cm⁻¹, which together add only 0.09.", "The lowest optical vibration's kinetic energy is 73% Au, 14% S and 11% As, and the highest one's 92% O.", "The remaining notes are on the crystal's structure and ground state.", "The crystal's relaxation moved far from the starting structure."]}, "run_times": {"this_property": ["r²SCAN DFPT Γ-point phonons, permittivity and Born charges with their ground state (16 atoms, 40 k-points, further k-points of its own for the field's response): 53 s on 16 vCPUs (AMD EPYC)."]}}